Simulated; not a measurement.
{"formula": "GeNbTe", "space_group": "P4/nmm", "property": "orbital make-up of the electronic states", "method": {"name": "r²SCAN+rVV10, with Löwdin's projections of the states", "program": "our DFT code", "known_error": "In our tests on 61 crystals, our DFT code and VASP agreed within 0.05 eV on a centre and 1 point on a share nine times in ten, but another choice of orbitals often changes a share by 10 to 60% of itself, and typically moves a centre by 0.1 eV, or by 0.3 for an early metal's d and 0.7 for a metal's p."}, "notes": ["Our DFT code projects the states on free atoms' orbitals, made orthogonal by Löwdin's method, and our own script averages over energy, so counts and shares are approximate.", "A shell's centre is the mean energy of the middle 80% of its filled states, over all its element's atoms, and its marks are the means around their 10% and 90% points. Its count includes its share of the bonds, so a formally empty shell has one too.", "Energies are from the Fermi level, and states are counted down to −17 eV. A shell may have gaps between its marks, so its centre is a mean and needn't be a level. Weight in a distant band can pull a mark far out, and the centre too.", "Densities of states are of both spins, and are converged to about 5%, except beside narrow peaks and in dips. Those at the Fermi level are averaged over about 0.1 eV, so beside a steep edge they take in its tail.", "The rest of the states lies in shells that aren't named, such as most elements' outer s, or in no orbital, as between the atoms. Most metals' empty p shells aren't projected on, so their neighbours' counts and shares take in part of that weight.", "These states are calculated without spin–orbit coupling, which would split Te 5p."], "values": {"filled_shells": {"Ge 4s": {"electrons_per_atom": 1.2, "centre_eV": -9.55, "lower_mark_eV": -12.7, "upper_mark_eV": -4.6}, "Ge 4p": {"electrons_per_atom": 2.7, "centre_eV": null, "lower_mark_eV": null, "upper_mark_eV": -1.8}, "Nb 4d": {"electrons_per_atom": 4.4, "centre_eV": -2.81, "lower_mark_eV": null, "upper_mark_eV": -0.5}, "Te 5s": {"electrons_per_atom": 1.8, "centre_eV": -11.87, "lower_mark_eV": -12.7, "upper_mark_eV": -7.9}, "Te 5p": {"electrons_per_atom": 4.2, "centre_eV": -3.53, "lower_mark_eV": -5.5, "upper_mark_eV": -1.7}}, "states_at_the_fermi_level_per_eV_per_atom": 0.48, "mean_states_per_eV_per_atom_in_ranges_from_the_fermi_level": {"−1.5 to 0 eV": 0.34, "−0.3 to 0 eV": 0.43, "0 to 0.3 eV": 0.52, "0 to 1.5 eV": 0.46}, "shares_at_the_fermi_level_percent": {"Nb 4d": 82, "Te 5p": 8, "Ge 4p": 4, "Te 5s": 1, "Ge 4s": 1, "the rest": 4}, "states_at_the_fermi_level_per_eV_per_atom_of_its_element": {"Ge 4s": 0.008, "Ge 4p": 0.061, "Nb 4d": 1.17, "Te 5s": 0.014, "Te 5p": 0.12}}, "structure": {"origin_choice": 2, "cell": {"a": 3.619, "c": 10.038}, "sites": [["Ge", "2a", 0.75, 0.25, 0], ["Nb", "2c", 0.25, 0.25, 0.2002], ["Te", "2c", 0.25, 0.25, 0.6628]], "relaxed_in": "r²SCAN+rVV10", "starting_structure": "a calculated one from the Alexandria database"}, "ground_state": {"method": "r²SCAN+rVV10", "program": "our DFT code", "energy_above_hull_meV_per_atom": 59, "magnetic_order": "none"}, "notes_on_the_results": {"notes": ["Part of Ge 4p lies far down, among the s bands, which pull its lower mark down to −10.0 eV, and can pull its centre too, which comes out at −4.34 eV, so neither is given as a value.", "Part of Nb 4d lies far down, among the s bands, which pull its lower mark down to −7.3 eV, so that isn't given as a value.", "Within 1.5 eV of the Fermi level the density of states, per eV and atom and averaged over about 0.1 eV, is highest (1.05) at the upper end of that range. Within 1.5 eV of the Fermi level it is lowest (0.28) at −1.10 eV."]}, "run_times": {"this_property": ["Our DFT code, r²SCAN+rVV10 single point with density of states (6 atoms, 400 k-points, 2,268-point k-mesh for the density of states): 17 s on 16 vCPUs (Intel Xeon)."]}}